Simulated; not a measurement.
{"formula": "Cd4MnSe5", "space_group": "I-4", "property": "magnetocrystalline anisotropy and orbital moments", "method": {"name": "r²SCAN with spin–orbit coupling, in the projected form, by second variation", "program": "dft", "known_error": "On insulators with first-row d³ or high-spin d⁵ ions in our tests, it missed the measured anisotropy by up to 0.35 meV per magnetic atom. On eight of those in the DFT code, second variation missed by up to 0.13 meV, which was half of that crystal's measured value, and gave the wrong sign for one with a tiny anisotropy. r²SCAN has no unique form for spins that can tilt. On 60 random magnets with small cells, in the DFT code but with older PAW data and coarser k-meshes, the spin–orbit part in its multicollinear form, which we trust less, differed from the projected form's by a median of 21%, and had the other sign for 6. In the projected form, second variation came within 10% of self-consistent runs for 56 of the 58 of those that had both."}, "notes": ["The anisotropy is for 0 K, and includes the dipolar energy. We haven't tested the orbital moments against measurements.", "The remaining notes are on the crystal's structure and ground state.", "Without a U, the gap in r²SCAN+rVV10 of a compound with moments on an open d shell can be several times too narrow.", "r²SCAN+rVV10 can choose the wrong magnetic order, or give one to a crystal that really has none."], "caution": "Some of these results are doubtful; see the notes after them.", "values": {"anisotropy_constant_MJ_per_m3": 0.011, "anisotropy_energy_meV_per_magnetic_atom": 0.019, "easy_axis": "c", "direction_is_clear_of_the_known_error": false, "orbital_moments_μB": {"spins along c": {"Mn": 0.011}, "spins along a": {"Mn": 0.011}}}, "structure": {"cell": {"a": 9.559, "c": 6.05}, "sites": [["Cd", "8g", 0.1006, 0.2977, 0.5007], ["Mn", "2a", 0, 0, 0], ["Se", "2c", 0, 0.5, 0.25], ["Se", "8g", 0.0961, 0.8062, 0.7599]], "relaxed_in": "r²SCAN+rVV10", "starting_structure": "a calculated one, made by putting other elements into a structure from the Materials Project or the Crystallography Open Database and relaxing it with the learned potential PET-OMat"}, "ground_state": {"method": "r²SCAN+rVV10", "program": "dft", "energy_above_hull_meV_per_atom": 9, "magnetic_order": "antiferromagnetic"}, "notes_on_the_results": {"notes": ["In the calculated order, spins are parallel out to 6.05 Å, and opposed in all of the Mn–Mn pairs at 7.41 Å and in none at 9.56 Å. The real crystal's pattern can be another.", "Spin–orbit coupling is added to the collinear state by second variation. In r²SCAN the spin moments within atomic spheres are Mn ±4.29 μB. Without spin–orbit coupling, and on a rough k-mesh, the gap is about 1.3 eV.", "The easy axis comes out as c. Spins at right angles to it, along a, cost 0.0189 meV per magnetic atom more, so K = 0.0109 MJ/m³, to within about 0.0001 from the k-points and their smearing. K is less than semilocal functionals usually miss by in an insulator, so which direction is easier isn't settled.", "In meV per magnetic atom, the energy along a less that along c is made of −0.0004 from spin–orbit coupling in second variation and +0.0193 from the dipolar fields between the atoms (without a sample's shape). Half the change in each element's spin–orbit energy is Cd −0.0027, Mn +0.0014, Se +0.0011. That splits what two elements cause together equally between them, and would add up to the first part if second order were exact.", "Orbital moments are means over a site's atoms, projected on orthogonalised (Löwdin) atomic orbitals, in second variation, and positive where parallel to the atom's spin.", "The dipolar part is summed over the spin density of the run without spin–orbit coupling. It leaves out each atom's field on itself, taking an atom to be all the points that lie nearest to it. With touching spheres as the atoms, it would be +0.0194 meV per magnetic atom, in place of +0.0193.", "In its projected form, r²SCAN sees the spin density only along the direction that is being tested, so a tilt of the spins away from that direction has no exchange field.", "By the DFT code's own check, second variation's spin–orbit part may be off even in sign, through terms of higher order in the coupling or too coarse a k-mesh.", "The finest k-mesh has 128 points, with a smearing of 0.05 eV. The directions are compared by their free energies at that smearing. The PAW data and the cutoff, of 528 eV, are the defaults of the DFT code."]}, "run_times": {"this_property": ["r²SCAN single point (20 atoms, 16 k-points, spin-polarised): 8 s on 8 vCPUs (Intel Xeon).", "NumPy and SciPy, dipolar sum over the spin density: 7 s on 8 vCPUs (Intel Xeon).", "r²SCAN single point with force-theorem magnetic anisotropy, continued from the converged state, 2 runs (20 atoms, 16 k-points, spin-polarised): 46 s and 1.9 min (128-point k-mesh for the non-self-consistent bands) on 8 vCPUs (Intel Xeon).", "Together these used 24 vCPU-minutes."]}}